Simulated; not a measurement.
{"formula": "C12H28Cd3N30O2", "space_group": "C2", "property": "refractive index and optical absorption", "method": {"name": "r²SCAN+rVV10 by independent particles, moved to HSE06's gap, without excitons, local fields, phonons or spin–orbit coupling", "program": "dft", "known_error": "In our tests on 54 crystals with direct gaps over 1.2 eV, it missed the refractive index measured below the gap by 3% on average, while Abbe numbers were about a quarter too high, and absorption near the edge was often only half the measured."}, "notes": ["Local fields, which are strong in a molecule or a molecular ion, would lower the index most along its bonds, and can halve the birefringence, though they hardly changed a carbonate's.", "The remaining notes are on the crystal's structure and ground state.", "The gap in r²SCAN+rVV10 is typically 20 to 30% too narrow, by our tests."], "caution": "The crystal's structure or ground state is in some doubt; see the notes after the results.", "structure": {"cell": {"a": 12.644, "b": 14.845, "c": 8.001, "beta": 116.65}, "sites": [["Cd", "2a", 0, -0.0173, 0], ["Cd", "4c", 0.0061, 0.409, 0.2604], ["C", "4c", 0.0116, 0.1949, 0.1397], ["C", "4c", 0.0076, 0.6279, 0.6367], ["C", "4c", 0.242, 0.5249, 0.2928], ["C", "4c", 0.2523, 0.5029, 0.0413], ["C", "4c", 0.2339, 0.2855, 0.8029], ["C", "4c", 0.2642, 0.3174, 0.5723], ["O", "4c", -0.0058, 0.9199, 0.2488], ["N", "2a", 0, 0.1376, 0], ["N", "2b", 0, 0.6853, 0.5], ["N", "4c", 0.0084, 0.2803, 0.0918], ["N", "4c", 0.0044, 0.5416, 0.59], ["N", "4c", 0.0241, 0.1661, 0.3119], ["N", "4c", 0.0198, 0.6567, 0.8083], ["N", "4c", 0.1428, 0.4816, 0.18], ["N", "4c", 0.1505, 0.4677, 0.0142], ["N", "4c", 0.1383, 0.3316, 0.6856], ["N", "4c", 0.1595, 0.3531, 0.5324], ["N", "4c", 0.1845, 0.7748, 0.2616], ["N", "4c", 0.1841, 0.0383, 0.7863], ["N", "4c", 0.2078, 0.0043, 0.0981], ["N", "4c", 0.2524, 0.7508, 0.0308], ["N", "4c", 0.1766, 0.831, 0.5357], ["N", "4c", 0.2321, 0.0479, 0.5282], ["H", "4c", -0.0438, 0.123, 0.2948], ["H", "4c", 0.0218, 0.2208, 0.3866], ["H", "4c", -0.0436, 0.7031, 0.7981], ["H", "4c", 0.0182, 0.6029, 0.8851], ["H", "4c", 0.0537, 0.9607, 0.7166], ["H", "4c", 0.063, 0.8988, 0.3643], ["H", "4c", 0.1244, 0.7786, 0.5376], ["H", "4c", 0.1695, 0.0968, 0.4682], ["H", "4c", 0.1691, 0.7293, 0.9432], ["H", "4c", 0.1949, 0.5532, 0.4926], ["H", "4c", 0.2108, 0.0689, 0.1433], ["H", "4c", 0.2371, 0.4659, 0.791], ["H", "4c", 0.2012, 0.2822, 0.0268], ["H", "4c", 0.2702, 0.3559, 0.3358]], "relaxed_in": "r²SCAN+rVV10", "starting_structure": "a measured one from the Crystallography Open Database"}, "values": {"refractive_index_at_long_wavelengths": 1.74, "electronic_permittivity": 3.04, "refractive_index_at_589_nm": 1.77, "refractive_index_at_589_nm_by_polarisation": {"along b": 1.72, "nearly perpendicular to the bc plane": 1.74, "at 7° from c": 1.86}, "birefringence_at_long_wavelengths": 0.132, "birefringence_at_589_nm": 0.139, "abbe_number": 38, "onset_of_direct_absorption_at_1_per_μm_eV": 4.52, "onset_above_band_gap_eV": 0.29, "onset_of_direct_absorption_at_10_per_μm_eV": 5.78, "direct_absorption_at_589_nm_per_μm": 0, "efficiency_of_an_ideal_solar_cell_0.5_μm_thick_by_direct_absorption_percent": 0.0}, "ground_state": {"method": "r²SCAN+rVV10", "program": "dft", "energy_above_hull_meV_per_atom": 77, "magnetic_order": "none"}, "notes_on_the_results": {"notes": ["Every transition is moved up by 1.00 eV, which makes the least direct gap 4.30 eV, as in HSE06. The band gap in HSE06 is 4.23 eV, and without phonons nothing is absorbed between the two.", "The transition across r²SCAN+rVV10's least direct gap, at Γ, is weak: its Kane energy 2|p|²/m is 0.02 eV, as a mean over polarisations. That is summed over the 2 transitions within about 0.03 eV of the lowest. The first transition at that point whose mean Kane energy is 1 eV or more lies 1.64 eV higher.", "Some polarisation reaches 1 per μm at 4.33 eV, and each has done so by 5.13 eV. But they don't all reach it at once until 5.61 eV.", "Up to 11 eV, the mean ε₂, smoothed by 0.1 eV, has peaks of 0.27 at 4.9 eV, 2.5 at 6.3 eV, 2.7 at 7.6 eV and 2.4 at 9.4 eV.", "The onsets share the error of HSE06's gap. In our tests on crystals other than halides to which it gave 4 to 6 eV, HSE06 missed 14 measured band gaps by 0.4 eV on average, nearly always too narrow, and 28 edges of absorption by as much, either way.", "The remaining notes are on the crystal's structure and ground state.", "The crystal's relaxation moved far from the starting structure.", "Its volume ends 5% smaller than in the measured structure from which it began."]}, "run_times": {"this_property": ["HSE06 single point with band energies (75 atoms, 12 k-points, bands at 5 k-points): 53 s on 32 vCPUs (AMD EPYC).", "r²SCAN+rVV10 single point with independent-particle optics (75 atoms, 24 k-points, 12-point k-mesh for the optics, 319 bands, k·p interpolation between the k-points): 55 s on 16 vCPUs (AMD EPYC).", "r²SCAN+rVV10 single point with independent-particle optics (75 atoms, 24 k-points, 1 k-point for the optics, 102 empty bands): 55 s on 16 vCPUs (AMD EPYC).", "Together these used 58 vCPU-minutes."]}}